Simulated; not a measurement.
{"title": "Diffusion of K through TiSi₂, by Si vacancies", "series": ["Guests in TiSi₂, on the Si site", "K in silicides, on a non-metal's site"], "method": "Plane-wave PAW DFT in our DFT code, in a neutral periodic cell of the ideal crystal, of fixed size, at 0 K, with no zero-point energy or spin–orbit coupling. The learned potential PET-OMat-S 1.0 proposed starting structures, and gives none of the values. r²SCAN relaxed them with quicker settings: a 2×2×2 k-mesh, a smearing of 0.2 eV, coarser grids, larger cores for a host's late metals, and plane waves that fade out around 390 eV. r²SCAN's energies are single points at those structures, on a 6×6×5 mesh (interpolated from a coarser one) with that cutoff at 390 eV and a search for lower electronic and magnetic states, and are extrapolated from a smearing of 0.1 eV to none. PBEsol, RPBE and optB86b-vdW gave single points on the coarse mesh, with spin only where r²SCAN has moments and with those structures stretched to each one's own lattice, and take r²SCAN's correction for the mesh.", "search": "The potential found 20 forms and tried 85 paths between them. r²SCAN then made 15 relaxations, screened the saddles that could matter by single points, and made 13 climbing-image elastic bands, from bent starts. No saddle's vibrations were calculated. The search allows one vacancy, within 5.5 Å of the guest, and at most one host atom on a wrong site, so it leaves out clusters of vacancies. This is diffusion through the perfect lattice, while in a real film grain boundaries are often much faster.", "definitions": "The migration barrier is the highest saddle of the lowest path found on which the guest can travel without end, over the defect's lowest form. The pair has to travel as a whole, so the vacancy must also get round the guest, or leave it and come back. A binding energy is positive where the two attract. The activation energies are the highest saddle over the lone guest on its site, with and without the cost of making the vacancy, and hold at low temperature while few guests are paired. But where a vacancy costs less than the binding energy, most guests on these sites are paired in equilibrium, so the one with equilibrium vacancies counts from the pair, and equals the migration barrier. Clusters aren't allowed for. A guest that prefers another sort of site has to pay that difference too. A removed host atom goes to a reservoir at either of two limits. Each is where the host meets that pure element (hexagonal close-packed Ti; diamond-cubic Si) or, if that comes first, where the other element's vacancies cost nothing. Each method has its own limits, which are named as in r²SCAN. These are outer bounds, which ignore antisites, the host's other compounds and any that the guest would form. A relaxation volume is by how much the defect would swell the crystal at a fixed shape (which the bulk modulus also assumes), and directions are on the conventional cell's three axes.", "known_errors": "Against measurements, the main method's activation energies with equilibrium vacancies, taken at a pure element's chemical potential or midway between the two and not at these records' narrower limits, were 51% off on average (2.25 eV, and at worst 101% too high, for Mo in MoSi₂) for 10 cases in TiC, ZrC, NbC, NiAl, MoSi₂, TiSi₂, CoSi₂ and TiN, and 9 were too high. That misses our mark for the values. The other functionals erred alike. The cell's size and the search's limits explain a part. The rest, which wasn't tested, is probably that real samples are off stoichiometry, and diffuse by clusters of defects or along boundaries. So diffusion in a real film may be many decades faster. The barrier wasn't checked apart from the other terms. In tests, a final mesh 1.6 times as dense moved 9 barriers by 0.01 eV on average (0.4% of their size, and 0.03 eV at most), and 21 vacancies' formation energies by 0.03 eV on average (1.4% of their size, and 0.13 eV at most). Cells of twice the size moved 14 barriers by 0.09 eV on average (3.0% of their size, and 0.39 eV at most), and 12 vacancies' formation energies by 0.07 eV on average (2.3% of their size, and 0.29 eV at most). VASP in our DFT code's place moved 7 barriers by 0.01 eV on average (0.3% of their size, and 0.02 eV at most), and 4 vacancies' formation energies by 0.01 eV on average (0.3% of their size, and 0.02 eV at most). The search can miss a lower path or form. Of 53 routes that a test searched again, twice as hard and with other potentials, 4 ended with a saddle or a resting form over 0.1 eV lower, and 2 with one that much higher, by up to 23% of the barrier. Binding energies are less sure in proportion. The denser mesh moved 7 of them by 0.03 eV on average (9% of their size, and 0.06 eV at most), and the larger cells moved 10 by 0.04 eV (10%, and 0.14 eV at most).", "host": {"name": "TiSi₂", "structure": "the C54 phase", "space_group": "Fddd (70)", "r²SCAN lattice constants, Å": [4.779, 8.227, 8.523], "r²SCAN bulk modulus, GPa": 151, "supercell": "96 sites, at least 11.85 Å from their images", "formation energy, eV per atom": {"r²SCAN": -0.53, "PBEsol": -0.67, "RPBE": -0.52, "optB86b-vdW": -0.55}, "r²SCAN mean Bader charges, e": {"Ti": 1.25, "Si": -0.62}, "r²SCAN chemical potentials, in eV from the pure elements'": {"Ti-rich": {"Ti": 0.0, "Si": -0.79}, "Si-rich": {"Ti": -1.59, "Si": 0.0}}}, "values": {"migration barrier, eV": {"r²SCAN": 1.9, "PBEsol": 2.0, "RPBE": 1.89, "optB86b-vdW": 1.87}, "vacancy's formation energy, eV": {"against pure Si": {"r²SCAN": 2.46, "PBEsol": 2.91, "RPBE": 2.34, "optB86b-vdW": 2.54}, "Ti-rich": {"r²SCAN": 1.67, "PBEsol": 1.91, "RPBE": 1.56, "optB86b-vdW": 1.72}, "Si-rich": {"r²SCAN": 2.46, "PBEsol": 2.91, "RPBE": 2.34, "optB86b-vdW": 2.54}}, "activation energy with equilibrium vacancies, eV": {"Ti-rich": {"r²SCAN": 1.9, "PBEsol": 2.21, "RPBE": 1.89, "optB86b-vdW": 1.97}, "Si-rich": {"r²SCAN": 2.68, "PBEsol": 3.21, "RPBE": 2.6, "optB86b-vdW": 2.8}}, "binding energy of the lowest pair, eV": {"r²SCAN": 1.68, "PBEsol": 1.7, "RPBE": 1.63, "optB86b-vdW": 1.62}, "activation energy at a fixed concentration of vacancies, eV": {"r²SCAN": 0.22, "PBEsol": 0.3, "RPBE": 0.26, "optB86b-vdW": 0.25}, "r²SCAN binding energy of a pair 5.32 Å apart, partly with the quicker settings, eV": 0.19, "the path's highest hop that moves the guest": {"in which": "an atom of Si moves 2.48 Å, an atom of Si moves 2.3 Å and the guest moves 1.16 Å", "its top over the lowest pair, eV": {"r²SCAN": 1.61, "PBEsol": 1.73, "RPBE": 1.62, "optB86b-vdW": 1.58}}, "directions": "That barrier is for travel along [1 -1 0] or any equivalent. A vacancy that goes further than 5.5 Å from the guest wasn't tried, and might open more directions at that barrier.", "migration barrier in all three dimensions (an upper bound), eV": {"r²SCAN": 1.94, "PBEsol": 2.09, "RPBE": 1.97, "optB86b-vdW": 1.87}, "agreement": "r²SCAN, PBEsol, RPBE and optB86b-vdW put the migration barrier from 1.87 to 2.00 eV, a spread of 7% of r²SCAN's value."}, "rates": {"about": "Each is log₁₀ of a rate in s⁻¹, as ν exp(−E/kT) with that functional's energy. ν is 3 THz, the frequency in a sine-shaped well of the limiting hop's r²SCAN height, length and mass. That leaves out the entropy and the number of equivalent hops, which can add two or more decades, and an error of 0.1 eV is 0.75 decades at 400 °C.", "one pair's passages over the highest saddle": {"100 °C": {"r²SCAN": -13.2, "PBEsol": -14.6, "RPBE": -13.1, "optB86b-vdW": -12.8}, "400 °C": {"r²SCAN": -1.8, "PBEsol": -2.5, "RPBE": -1.7, "optB86b-vdW": -1.5}, "800 °C": {"r²SCAN": 3.5, "PBEsol": 3.1, "RPBE": 3.6, "optB86b-vdW": 3.7}}}, "the lowest form, in r²SCAN": {"form": "The guest lies off the sites, 1.24 Å from the nearest. Empty sites: Si (1.2 Å from the guest), Si (1.3 Å from the guest).", "guest's nearest atoms' distances, Å": {"Ti": [2.5, 2.5], "Si": [2.82, 2.82, 2.85, 2.86]}, "guest's Bader charge, e": 0.5, "guest's Bader volume, Å³": 14.3, "guest's moment, μB": 0.0, "relaxation volume, Å³": 12.1, "atoms around the guest (x y z from it, Å)": "Ti -1.92 -1.09 -1.18; Ti 1.94 1.10 1.15; Si 1.86 -1.81 1.10; Si -1.84 1.82 -1.13; Si -0.59 2.57 1.09; Si 0.61 -2.55 -1.13; Ti -0.58 -3.14 1.04; Ti -3.01 1.07 1.05; Ti 0.60 3.15 -1.07; Ti 3.02 -1.07 -1.08; Ti 0.62 -1.02 3.19; Ti -0.60 1.03 -3.23; Si -2.88 -1.66 1.06"}, "the highest saddle, in r²SCAN": {"on a hop in which": "an atom of Si moves 2.62 Å", "that atom's nearest atoms' distances, Å": {"Ti": [2.44, 2.46, 3.05, 3.14], "Si": [2.52, 2.53, 2.55, 2.61]}, "guest's nearest atoms' distances, Å": {"Ti": [2.66, 2.69, 2.7, 2.83, 2.98], "Si": [2.8, 2.85, 2.85, 2.92, 2.92, 3.14, 3.17, 3.21, 3.25]}, "guest's Bader charge, e": 0.45, "guest's Bader volume, Å³": 13.3, "guest's moment, μB": 0.0, "relaxation volume, Å³": 15.4, "atoms around the guest (x y z from it, Å)": "Ti 1.27 -0.83 2.19; Ti -2.34 1.32 -0.02; Ti -1.21 -0.84 -2.25; Si 0.04 2.80 -0.03; Ti 2.50 1.32 -0.05; Si -1.45 0.68 2.35; Si 1.46 0.63 -2.37; Si -2.46 -1.56 -0.09; Si 2.45 -1.59 0.01; Ti 0.04 -2.98 -0.03; Si 1.25 1.98 2.09; Si -1.17 1.99 -2.18; Si -1.13 -2.16 2.09; Si 1.19 -2.13 -2.15"}, "path": {"about": "Energies here are r²SCAN's with the quicker settings, over form A, which is the lowest with the final ones. These hops can be repeated without end, and each round advances the guest by 2.38 Å along [1 -1 0] on average.", "forms": {"A": {"energy, eV": 0.0, "form": "The guest lies off the sites, 1.24 Å from the nearest. Empty sites: Si (1.2 Å from the guest), Si (1.3 Å from the guest)."}, "B": {"energy, eV": 1.47, "form": "The guest is on a site of Si, 0.12 Å from its centre. Empty site: Si (5.4 Å from the guest)."}, "C": {"energy, eV": 1.5, "form": "The guest is on a site of Si, 0.09 Å from its centre. Empty site: Si (4.8 Å from the guest)."}, "D": {"energy, eV": 0.96, "form": "The guest is on a site of Si, 0.53 Å from its centre. Empty site: Si (2.3 Å from the guest)."}}, "hops": [{"from": "A", "to": "B", "in which": "an atom of Si moves 2.48 Å, an atom of Si moves 2.3 Å and the guest moves 1.16 Å", "top, eV": 1.56}, {"from": "B", "to": "C", "in which": "an atom of Si moves 2.62 Å", "top, eV": 1.82}, {"from": "C", "to": "D", "in which": "an atom of Si moves 2.58 Å", "top, eV": 1.59}, {"from": "D", "to": "D", "in which": "the guest moves 1.75 Å", "top, eV": 1.04}, {"from": "D", "to": "C", "in which": "an atom of Si moves 2.58 Å", "top, eV": 1.59}, {"from": "C", "to": "B", "in which": "an atom of Si moves 2.62 Å", "top, eV": 1.82}, {"from": "B", "to": "A", "in which": "an atom of Si moves 2.48 Å, an atom of Si moves 2.3 Å and the guest moves 1.16 Å", "top, eV": 1.56}]}, "run_times": ["r²SCAN relaxation of the perfect supercell, in our DFT code (96 atoms): 31 s on 16 vCPUs (AMD EPYC).", "r²SCAN single points at the full cutoff, on the fine mesh with a search for lower electronic states, and on the coarse mesh, in our DFT code, 2 runs (95 to 96 atoms): 373 to 463 s each on 16 vCPUs (AMD EPYC).", "single points in PBEsol, RPBE, optB86b-vdW, in our DFT code, 2 runs (95 to 96 atoms): 45 to 50 s each on 8 vCPUs (AMD EPYC).", "relaxations of a reference crystal or molecule in each functional, in our DFT code, 8 runs (2 to 8 atoms): 5 to 85 s each on 8 vCPUs (AMD EPYC).", "a search for forms and paths with the learned potential PET-OMat-S 1.0, which only proposes structures (95 atoms): 330 s on 8 vCPUs (AMD EPYC).", "a stretch of the search for the lowest path, which is many r²SCAN relaxations and elastic bands, in our DFT code (95 atoms): 309 s on one H100.", "r²SCAN single points at the full cutoff, on the fine mesh with a search for lower electronic states, and on the coarse mesh, in our DFT code, 6 runs (95 to 96 atoms): 21 to 29 s each on one H100.", "single points in PBEsol, RPBE, optB86b-vdW, in our DFT code, 2 runs (95 to 96 atoms): 14 to 25 s each on one H100.", "a search for single sites' forms with the learned potential PET-OMat-S 1.0, which only proposes structures, 2 runs (95 to 96 atoms): 48 to 204 s each on 4 vCPUs (AMD EPYC).", "r²SCAN relaxations of one site, in our DFT code, 2 runs (95 to 96 atoms): 43 to 213 s each on 8 vCPUs (AMD EPYC)."]}